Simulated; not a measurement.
{"formula": "ZrNi2Si2", "space_group": "I4/mmm", "property": "Bader charges", "method": {"name": "r²SCAN, with Bader's analysis of the density", "program": "our DFT code", "known_error": "In our tests on over 100 crystals, our DFT code's and VASP's mean charges of an element differed by 0.01 e in the median, and by about 0.3 e at most, in perchlorates, where our DFT code's match a calculation with all the electrons."}, "notes": ["A Bader charge is not an oxidation state: in a salt it's usually smaller, and in an alloy it also counts how the atoms share the space.", "Our own script averages the atoms' charges, and gives any maximum of the density on a bond between two like atoms of a non-metal or metalloid to those atoms.", "Electrons between the atoms, as in an electride, count as an atom's unless the density has a maximum there."], "structure": {"cell": {"a": 3.752, "c": 9.637}, "sites": [["Zr", "2a", 0, 0, 0], ["Ni", "4d", 0, 0.5, 0.25], ["Si", "4e", 0, 0, 0.3792]], "relaxed_in": "r²SCAN", "starting_structure": "a measured one from the Crystallography Open Database"}, "values": {"mean_charges_e": {"Zr": 1.68, "Ni": -0.62, "Si": -0.22}, "mean_basin_volumes_Å3": {"Zr": 13.7, "Ni": 12.9, "Si": 14.2}}, "ground_state": {"method": "r²SCAN", "program": "our DFT code", "energy_above_hull_meV_per_atom": 0, "magnetic_order": "none"}, "run_times": {"this_property": ["Our DFT code, r²SCAN single point with Bader charges (5 atoms, 1,600 k-points): 12 s on 4 vCPUs (AMD EPYC)."]}}